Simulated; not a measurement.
{"formula": "CuGa3As2Te2", "space_group": "P-4m2", "property": "point defect", "of": {"defect": "interstitial H"}, "method": {"name": "HSE06 supercell at one k-point, with the atoms held where r²SCAN+rVV10 left them after a search in PBEsol, and corrected for its size", "program": "VASP 6.6.1, with our DFT code for the band gap and the permittivities, our DFT code for the step to the valence-band top, and pydefect 0.10.1 for the correction", "known_error": "Hydrogen's levels were 0.09 eV from measured ones on average in eight semiconductors. Any check of this hybrid's levels against measurement, here or in the notes, used r²SCAN's step from the supercell's highest filled level to the valence-band top. None was repeated with the hybrid's own step, which is used here. That step is calculated in our DFT code, and is taken to be the same in VASP."}, "notes": ["Charges from +1 to −1 were calculated, in a supercell of 64 atoms whose images lie 11.6 Å apart. There, at one mean-value k-point, away from Γ, VASP relaxed twelve defect structures with PBEsol, and then, with r²SCAN+rVV10, the best at each charge that the defect held. A relaxation stops, often at its first step in the second functional, once it is predicted to gain under 4 meV more in the first or 8 meV in the second, and that gain is counted. One that runs out of steps may have up to 50 meV left. The size correction (after Kumagai and Oba) uses a static permittivity of 12.3 to 12.5 by axis, from our DFT code's perturbation theory with r²SCAN. That functional gives this crystal a direct gap of only 0.42 eV, so the permittivity is a rough one, from a coarse k-mesh that avoids the points of high symmetry.", "Only its likeliest places were calculated, so a lower one may have been missed. Only the nearest neighbours are listed, so longer bonds may be left out.", "The remaining notes are on the crystal's structure and ground state.", "r²SCAN+rVV10 puts Cu's and Ag's filled d levels too high, so such a compound's gap is typically 0.6 to 1.1 eV too narrow, and can close.", "With spin–orbit coupling a gap in r²SCAN+rVV10 is usually too narrow, so it needn't be nearer the real one than the gap without."], "values": {"host_band_gap_eV": 0.93, "stable_charges": [1, -1], "transition_levels": [{"charges": "+1/-1", "above_valence_band_eV": 0.45, "below_conduction_band_eV": 0.48}]}, "structure": {"cell": {"a": 4.098, "c": 11.733}, "sites": [["Cu", "1a", 0, 0, 0], ["Ga", "1d", 0, 0, 0.5], ["Ga", "2f", 0.5, 0.5, 0.2653], ["As", "2g", 0, 0.5, 0.3822], ["Te", "2g", 0, 0.5, 0.8742]], "relaxed_in": "r²SCAN+rVV10", "starting_structure": "a calculated one, made by putting other elements into a structure from the Materials Project or the Crystallography Open Database and relaxing it with the learned potential PET-OMat"}, "ground_state": {"method": "r²SCAN+rVV10", "program": "our DFT code", "energy_above_hull_meV_per_atom": 16, "magnetic_order": "none"}, "notes_on_the_results": {"notes": ["VASP then ran HSE06 on two of the defect's structures and on the perfect cell, with the atoms held. Those are the states that were stable in r²SCAN or might become so, and the hybrid hasn't tested any other charge. The valence-band top is the perfect cell's highest level, moved by HSE06's own step from its k-point to the true top, and the gap of 0.9 eV is HSE06's by our DFT code. These values leave out spin–orbit coupling, which narrows the ground state's gap by 0.12 eV. The step from the perfect cell's highest filled level to the valence-band top is 0.16 eV, by two HSE06 runs in our DFT code on r²SCAN+rVV10's structures: the perfect supercell at its one k-point, and the crystal's own cell on a k-mesh. Having only one k-point shifts that level, usually downwards through the exact exchange, and counting the step from it cancels that error.", "As the Fermi level rises through the gap, the defect's charge goes from +1 to −1. (+1/−1) lies 0.45 eV above the valence-band top and 0.48 eV below the conduction-band bottom. It takes more than one electron at once (negative U), and there the charge 0 lies 0.41 eV higher by a hydrogen-like estimate.", "Counting from the valence-band top, the study from r²SCAN+rVV10's energies, in the same gap, has (+1/−1) at 0.41 eV.", "At a charge of +1, it has 1 Cu at 1.59 Å and 1 Te at 1.92 Å. At a charge of −1, it has 2 Ga at 1.77 to 1.92 Å."]}, "run_times": {"this_property": ["Our DFT code, r²SCAN single point, 2 runs (8 atoms): 11 s (50 k-points) and 14 s (196 k-points) on 4 vCPUs (AMD EPYC).", "Our DFT code, r²SCAN single point with band energies, 3 runs (8 atoms): from 11 s (147 k-points, bands at 4 k-points) to 30 s (128 k-points, bands at 85 k-points) on 4 vCPUs (AMD EPYC), summing to 54 s.", "Our DFT code, HSE06 single point with band energies (8 atoms, 147 k-points, bands at 3 k-points): 2.0 min on 16 vCPUs (AMD EPYC).", "Our DFT code, HSE06 single point (8 atoms, 147 k-points): 60 s on 16 vCPUs (AMD EPYC).", "Our DFT code, r²SCAN DFPT permittivity and Born charges with their ground state (8 atoms, 50 k-points): 6.3 min on 4 vCPUs (AMD EPYC).", "Our DFT code, r²SCAN DFPT Γ-point phonons with their ground state (8 atoms, 50 k-points): 22 min on 4 vCPUs (AMD EPYC).", "pydefect, finite-size charge corrections, 14 runs: 2 to 3 s each on 4 vCPUs (AMD EPYC), summing to 34 s.", "Our DFT code, HSE06 single point of the perfect supercell for the step to the valence-band top (64 atoms, 1 k-point): 2.2 min on 16 vCPUs (Intel Xeon).", "Our DFT code, HSE06 single point with band edges for the step to the valence-band top (8 atoms, 108 k-points): 46 s on 16 vCPUs (Intel Xeon).", "Its runs, timed or not, include those on the perfect crystal, and the semilocal search for the defect's structures."]}}